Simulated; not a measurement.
{"formula": "SrPdF4", "space_group": "Fddd", "property": "Bader charges", "method": {"name": "r²SCAN, with Bader's analysis of the density", "program": "our DFT code", "known_error": "In our tests on over 100 crystals, our DFT code's and VASP's mean charges of an element differed by 0.01 e in the median, and by about 0.3 e at most, in perchlorates, where our DFT code's match a calculation with all the electrons."}, "notes": ["A Bader charge is not an oxidation state: in a salt it's usually smaller, and in an alloy it also counts how the atoms share the space.", "Our own script averages the atoms' charges, and gives any maximum of the density on a bond between two like atoms of a non-metal or metalloid to those atoms.", "The remaining notes are on the crystal's structure and ground state.", "In our tests on compounds of Rh, Ir, Pd, Pt or Au with oxygen or a halogen, the gap in r²SCAN was typically 30 to 50% narrower than HSE06's, which may itself be too wide."], "caution": "The crystal's structure or ground state is in some doubt; see the notes after the results.", "values": {"mean_charges_e": {"Sr": 1.74, "Pd": 1.17, "F": -0.73}, "mean_basin_volumes_Å3": {"Sr": 16.5, "Pd": 16.4, "F": 14.4}}, "structure": {"origin_choice": 2, "cell": {"a": 7.092, "b": 8.965, "c": 11.418}, "sites": [["Sr", "8a", 0.125, 0.125, 0.125], ["Pd", "8b", 0.125, 0.125, 0.625], ["F", "32h", 0.0819, 0.3503, 0.9937]], "relaxed_in": "r²SCAN", "starting_structure": "a calculated one from the Alexandria database"}, "ground_state": {"method": "r²SCAN", "program": "our DFT code", "energy_above_hull_meV_per_atom": 74, "magnetic_order": "none"}, "notes_on_the_results": {"notes": ["The remaining notes are on the crystal's structure and ground state.", "The crystal lies 74 meV per atom above another structure of this formula, one from the Materials Project in space group I4/mcm."]}, "run_times": {"this_property": ["Our DFT code, r²SCAN single point with Bader charges (12 atoms, 245 k-points): 18 s on 4 vCPUs (AMD EPYC)."]}}